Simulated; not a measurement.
{"formula": "Ti2RuIn", "space_group": "P4/mmm", "property": "electric field gradients and quadrupole couplings", "method": {"name": "r²SCAN", "program": "dft", "known_error": "In our tests on 74 crystals, 83 quadrupole couplings of various elements lay typically 10% from the measured ones, and within 25% four times in five, though small ones can be far off."}, "notes": ["The gradients are for atoms at rest. Vzz is the tensor's principal value of largest size. A coupling is the size of eQVzz/h, for the isotope's tabulated quadrupole moment Q (Stone, IAEA, INDC(NDS)-0833, 2021).", "Spin–orbit coupling is left out, which can move the gradients at and beside In. In our tests it moved some heavy elements' by next to nothing, and Bi's in Bi₂Se₃ by over half."], "caution": "Some of these results are doubtful; see the notes after them.", "values": {"sites": {"Ti": {"Vzz_1e21_V_per_m2": 0.9, "asymmetry": 0.0, "isotope": "49Ti", "quadrupole_coupling_size_MHz": 5.38, "highest_NQR_line_MHz": 1.15}, "Ru": {"Vzz_1e21_V_per_m2": 6.55, "asymmetry": 0.0, "isotope": "101Ru", "quadrupole_coupling_size_MHz": 72.8, "highest_NQR_line_MHz": 21.9}, "In": {"Vzz_1e21_V_per_m2": -4.54, "asymmetry": 0.0, "Vzz_axis": "along c", "isotope": "115In", "quadrupole_coupling_size_MHz": 84.8, "highest_NQR_line_MHz": 14.1}}}, "structure": {"cell": {"a": 3.029, "c": 7.368}, "sites": [["Ti", "2g", 0, 0, 0.208], ["Ru", "1c", 0.5, 0.5, 0], ["In", "1d", 0.5, 0.5, 0.5]], "relaxed_in": "r²SCAN", "starting_structure": "a calculated one from the Alexandria database"}, "ground_state": {"method": "r²SCAN", "program": "dft", "energy_above_hull_meV_per_atom": 109, "magnetic_order": "none"}, "notes_on_the_results": {"notes": ["By Löwdin's projections, In's p orbital along the axis of Vzz holds 0.99 electrons, and the two across it 0.81 each on average. These counts move charge from anions to cations, so they compare only between sites with like neighbours, and to about 0.03 electron. In our tests an imbalance of under 0.2 electron followed the gradient poorly.", "At Ti and Ru, a coarser mesh of k-points may change the gradient by up to a quarter, or by 0.04 × 10²¹ V/m² where it is small."]}, "run_times": {"this_property": ["r²SCAN single point with electric field gradients (4 atoms, 14,580 k-points): 20 s on 16 vCPUs (Intel Xeon).", "r²SCAN single point with electric field gradients (4 atoms, 5,776 k-points): 26 s on 4 vCPUs (Intel Xeon).", "r²SCAN single point (4 atoms, 3,072 k-points): 24 s on 4 vCPUs (Intel Xeon).", "Together these used 8.7 vCPU-minutes."]}}